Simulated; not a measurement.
{"material": "amorphous Ti₀.₉Si₀.₁O₂ on 3C-SiC", "family": "amorphous insulators on silicon, germanium and other cubic channels", "design": {"channel": "3C-SiC", "host": "Ti", "guest": "Si", "share": 0.1, "nitrogen": 0}, "what": "one cell of amorphous Ti₀.₉Si₀.₁O₂", "formula": "Ti32O72Si4", "method": "Quenched from the melt with the learned potential PET-MAD, which also gave the vibrations, and relaxed with its cell in r²SCAN (our DFT code). The gap with vibrations is from one snapshot, so its difference from the gap at rest is noisy. A gap is at Γ. It passes over one filled level for every 20 anions, and up to as many empty ones that are spread over fewer than ten atoms. The number of empty levels that are passed over is 0 in r²SCAN, 0 in HSE06, and in dielectric-dependent PBE0 0 at rest and 2 in the snapshot. So those four gaps may not all end on the same level. With no empty level passed over in each, and the same filled ones, the gaps would be 3.48, 4.66, 5.30 and 4.75 eV. Our DFT code is version 0.2.0, and VASP is version 6.6.1, in our patched build r10. PET-MAD gives forces in two ways, as the gradient of its energy and by a quicker direct prediction, which needn't agree with it. This cell was quenched with the gradient, and the glasses in the method's own check against measurements with the direct forces. The optical permittivity is from r²SCAN in VASP.", "check_against_measurements": {"summary": "This method failed its check, against internal photoemission from one group on 12 channels and photoemission from seven groups on silicon. Between channels, a change in the insulator's conduction edge over the channel's valence edge was 0.68 eV off (root mean square), where 0.5 was allowed and predicting no change gives 0.70. A change of insulator was 0.69 eV off for electrons, against 0.64, and 0.87 for holes, against 0.92. Without silica, both were about twice as far off as predicting no change. Against internal photoemission, the conduction edges of insulators other than silica lay 0.5 eV too low on silicon, on average, and 0.5 eV too high on germanium. Barriers for holes were 0.7 eV too high on average, and Al₂O₃'s and HfO₂'s on silicon 0.9 to 2.3 eV too high. Nine of the alloy channels weren't compared, SiGe among them. The channel's gap, which the barrier for electrons subtracts, is unchecked, as are the density, the permittivity and the bonds.", "properties": {}}, "caveats": ["By our own rule, a cell is partly crystallised if its cations' strongest Bragg peak is over half a perfect crystal's. Glassy ones have 0.15 to 0.4 of it, and some lie between.", "The hybrid's gaps of these glasses can miss those of real films by about 2 eV either way. Silica's is 9.9 eV against a measured 8.9 (Afanas'ev and Stesmans, 2000)."], "quench_ps": 13.8, "partly_crystallised": false, "density_g_cm3": 3.074, "optical_permittivity_zz": 4.223, "gap_ev": {"r2scan": 3.483, "hse06": 4.663, "dielectric_dependent_pbe0": 5.302, "dielectric_dependent_pbe0_with_vibrations": 4.926}, "cations": {"Si": {"anions_around": 4.0, "median_bond_angstrom": 1.626}, "Ti": {"anions_around": 5.219, "median_bond_angstrom": 1.903}}, "largest_force_left_ev_angstrom": 0.037, "structure_from_learned_potential": {"lattice_angstrom": [[11.507, 0.0, 0.0], [0.0, 11.507, 0.0], [0.0, 0.0, 11.507]], "sites_fractional": [["O", 0.8793, 0.5726, 0.9926], ["Ti", 0.145, 0.3233, 0.9012], ["O", 0.897, 0.1257, 0.9164], ["O", 0.5876, 0.0712, 0.7436], ["Ti", 0.8179, 0.3536, 0.6447], ["Ti", 0.258, 0.266, 0.1385], ["O", 0.5214, 0.7091, 0.6367], ["O", 0.3495, 0.3892, 0.4349], ["Ti", 0.5971, 0.122, 0.8903], ["O", 0.2836, 0.5777, 0.3449], ["O", 0.7714, 0.4937, 0.3748], ["O", 0.5097, 0.2737, 0.8708], ["Ti", 0.9912, 0.0508, 0.2843], ["O", 0.1098, 0.9816, 0.2132], ["O", 0.852, 0.0187, 0.1778], ["O", 0.9425, 0.4459, 0.2308], ["Ti", 0.8426, 0.9944, 0.0166], ["Ti", 0.4651, 0.0664, 0.6387], ["O", 0.6833, 0.8228, 0.8461], ["O", 0.9735, 0.7442, 0.5503], ["O", 0.4669, 0.452, 0.6459], ["O", 0.9238, 0.2911, 0.4777], ["O", 0.2883, 0.1239, 0.5396], ["O", 0.6472, 0.0826, 0.3073], ["O", 0.4679, 0.0669, 0.9566], ["Ti", 0.5055, 0.1372, 0.2634], ["Ti", 0.0061, 0.59, 0.8948], ["O", 0.5485, 0.4668, 0.4038], ["O", 0.9136, 0.7346, 0.8216], ["O", 0.4274, 0.8351, 0.9487], ["O", 0.0651, 0.1778, 0.6259], ["O", 0.9006, 0.3535, 0.0316], ["O", 0.312, 0.6247, 0.0113], ["Ti", 0.5637, 0.7528, 0.9179], ["Ti", 0.2728, 0.7507, 0.92], ["Ti", 0.6124, 0.8105, 0.5574], ["O", 0.6911, 0.845, 0.2287], ["O", 0.6297, 0.7042, 0.4357], ["O", 0.9517, 0.2011, 0.2343], ["O", 0.156, 0.3125, 0.465], ["Ti", 0.4117, 0.3318, 0.7663], ["O", 0.1097, 0.243, 0.0407], ["Ti", 0.7483, 0.9626, 0.3103], ["O", 0.0302, 0.5678, 0.7402], ["O", 0.1077, 0.47, 0.9397], ["O", 0.4625, 0.2383, 0.6352], ["O", 0.6755, 0.3464, 0.5738], ["O", 0.8323, 0.8286, 0.0467], ["Ti", 0.8337, 0.4997, 0.1222], ["Si", 0.7392, 0.7601, 0.1265], ["O", 0.455, 0.0008, 0.1888], ["Ti", 0.3127, 0.2284, 0.4232], ["Ti", 0.01, 0.3128, 0.1529], ["Ti", 0.0232, 0.5968, 0.5872], ["O", 0.7034, 0.4138, 0.1315], ["O", 0.5322, 0.2374, 0.1459], ["Ti", 0.41, 0.4969, 0.3], ["Ti", 0.389, 0.9734, 0.051], ["O", 0.2546, 0.0794, 0.0658], ["Ti", 0.0376, 0.8484, 0.8767], ["O", 0.5191, 0.4672, 0.0119], ["O", 0.2471, 0.8697, 0.0547], ["Ti", 0.6436, 0.5901, 0.3345], ["Ti", 0.3657, 0.4777, 0.0056], ["O", 0.7281, 0.9046, 0.4616], ["O", 0.6974, 0.0246, 0.9803], ["O", 0.0397, 0.9553, 0.0035], ["Ti", 0.9547, 0.0953, 0.7483], ["Ti", 0.5275, 0.3562, 0.5257], ["O", 0.5481, 0.6175, 0.843], ["O", 0.8412, 0.2051, 0.7065], ["Si", 0.1566, 0.9753, 0.0817], ["O", 0.7683, 0.8153, 0.6485], ["O", 0.9108, 0.9431, 0.3745], ["O", 0.5153, 0.9382, 0.557], ["Ti", 0.4436, 0.6004, 0.7291], ["Ti", 0.8592, 0.2847, 0.8931], ["O", 0.323, 0.1808, 0.27], ["Si", 0.8088, 0.8226, 0.7852], ["Ti", 0.2148, 0.1239, 0.6979], ["Ti", 0.9096, 0.4411, 0.4045], ["O", 0.346, 0.0353, 0.7323], ["O", 0.0943, 0.7104, 0.9532], ["O", 0.7721, 0.6396, 0.1982], ["O", 0.366, 0.4703, 0.835], ["Ti", 0.2003, 0.4837, 0.443], ["O", 0.8854, 0.9389, 0.8258], ["O", 0.2542, 0.2639, 0.7708], ["Ti", 0.8832, 0.8776, 0.5291], ["O", 0.4818, 0.2143, 0.4158], ["O", 0.5153, 0.5996, 0.2411], ["O", 0.7035, 0.25, 0.9478], ["O", 0.2981, 0.3247, 0.9899], ["Si", 0.0488, 0.2234, 0.4942], ["O", 0.8959, 0.4869, 0.5724], ["O", 0.6261, 0.7201, 0.0532], ["O", 0.0159, 0.2824, 0.8257], ["O", 0.1878, 0.5577, 0.5751], ["O", 0.1542, 0.3394, 0.2273], ["O", 0.0422, 0.5311, 0.4191], ["O", 0.1739, 0.8489, 0.8169], ["Ti", 0.6006, 0.3373, 0.0419], ["O", 0.9325, 0.9903, 0.6184], ["O", 0.3586, 0.4128, 0.1724], ["O", 0.8104, 0.4067, 0.7893], ["O", 0.0661, 0.1148, 0.4084], ["O", 0.3264, 0.6901, 0.7847], ["O", 0.1058, 0.0573, 0.7922]]}, "structure_after_r2scan": {"lattice_angstrom": [[11.434, 0.113, -0.127], [0.113, 11.548, 0.145], [-0.127, 0.145, 11.444]], "sites_fractional": [["O", 0.8822, 0.5716, 0.9947], ["Ti", 0.146, 0.3265, 0.8987], ["O", 0.9001, 0.1256, 0.9152], ["O", 0.5832, 0.0797, 0.7416], ["Ti", 0.8137, 0.3541, 0.6477], ["Ti", 0.2592, 0.2603, 0.1349], ["O", 0.5245, 0.7104, 0.6337], ["O", 0.3492, 0.3875, 0.4322], ["Ti", 0.5942, 0.1257, 0.8888], ["O", 0.2787, 0.579, 0.3462], ["O", 0.7681, 0.4949, 0.3752], ["O", 0.5119, 0.2812, 0.8685], ["Ti", 0.9972, 0.0458, 0.2862], ["O", 0.117, 0.9747, 0.2181], ["O", 0.8569, 0.0134, 0.177], ["O", 0.9408, 0.4396, 0.2333], ["Ti", 0.8444, 0.9941, 0.0149], ["Ti", 0.4577, 0.0696, 0.6337], ["O", 0.6776, 0.8249, 0.8447], ["O", 0.9716, 0.7369, 0.5505], ["O", 0.4668, 0.4558, 0.6445], ["O", 0.9249, 0.2865, 0.4649], ["O", 0.2958, 0.1216, 0.5417], ["O", 0.6547, 0.0844, 0.3077], ["O", 0.4628, 0.0748, 0.9543], ["Ti", 0.5087, 0.1368, 0.2647], ["Ti", 0.01, 0.5874, 0.9011], ["O", 0.5437, 0.4703, 0.4007], ["O", 0.9115, 0.7331, 0.8254], ["O", 0.4291, 0.8406, 0.9492], ["O", 0.0636, 0.1745, 0.6246], ["O", 0.8985, 0.3541, 0.0319], ["O", 0.3158, 0.6299, 0.0096], ["Ti", 0.5598, 0.7494, 0.9121], ["Ti", 0.2774, 0.7582, 0.9192], ["Ti", 0.6117, 0.8126, 0.5543], ["O", 0.6924, 0.8474, 0.222], ["O", 0.6243, 0.7067, 0.4312], ["O", 0.9546, 0.1935, 0.2282], ["O", 0.1579, 0.3104, 0.4671], ["Ti", 0.4078, 0.3386, 0.7638], ["O", 0.11, 0.2441, 0.0383], ["Ti", 0.7528, 0.9608, 0.306], ["O", 0.0296, 0.5646, 0.7456], ["O", 0.1211, 0.4725, 0.9493], ["O", 0.4546, 0.245, 0.6337], ["O", 0.6732, 0.3453, 0.5702], ["O", 0.8357, 0.8267, 0.0442], ["Ti", 0.8308, 0.4998, 0.124], ["Si", 0.741, 0.7609, 0.1234], ["O", 0.4627, 0.0021, 0.1878], ["Ti", 0.3149, 0.2269, 0.4217], ["Ti", 0.0113, 0.3103, 0.1532], ["Ti", 0.0242, 0.5896, 0.5902], ["O", 0.6999, 0.4162, 0.1301], ["O", 0.5302, 0.2386, 0.1454], ["Ti", 0.4057, 0.501, 0.2957], ["Ti", 0.3932, 0.9758, 0.0503], ["O", 0.254, 0.0792, 0.069], ["Ti", 0.0321, 0.8411, 0.8887], ["O", 0.5107, 0.4676, 0.0098], ["O", 0.2511, 0.8709, 0.0551], ["Ti", 0.6374, 0.5931, 0.3332], ["Ti", 0.3567, 0.4781, 0.0042], ["O", 0.7308, 0.8987, 0.4579], ["O", 0.6968, 0.0248, 0.9791], ["O", 0.0394, 0.955, 0.0074], ["Ti", 0.9535, 0.0903, 0.7473], ["Ti", 0.5224, 0.3574, 0.5251], ["O", 0.5578, 0.6118, 0.8387], ["O", 0.843, 0.2038, 0.704], ["Si", 0.1588, 0.974, 0.0848], ["O", 0.7672, 0.8164, 0.6502], ["O", 0.9146, 0.9427, 0.379], ["O", 0.5152, 0.9422, 0.5567], ["Ti", 0.4472, 0.6023, 0.728], ["Ti", 0.8574, 0.2843, 0.8954], ["O", 0.3275, 0.1758, 0.2703], ["Si", 0.8052, 0.8232, 0.7886], ["Ti", 0.2143, 0.1255, 0.704], ["Ti", 0.9083, 0.4399, 0.4047], ["O", 0.3467, 0.0337, 0.7359], ["O", 0.0956, 0.7066, 0.9618], ["O", 0.7742, 0.6399, 0.1978], ["O", 0.3587, 0.476, 0.8301], ["Ti", 0.2004, 0.4826, 0.4453], ["O", 0.8811, 0.9379, 0.8312], ["O", 0.2515, 0.2677, 0.7686], ["Ti", 0.8844, 0.8738, 0.5317], ["O", 0.4848, 0.2131, 0.4173], ["O", 0.5086, 0.6038, 0.2348], ["O", 0.7035, 0.2479, 0.953], ["O", 0.3027, 0.319, 0.9881], ["Si", 0.0512, 0.2207, 0.4905], ["O", 0.8998, 0.4781, 0.5753], ["O", 0.628, 0.7199, 0.0484], ["O", 0.0106, 0.3013, 0.826], ["O", 0.1894, 0.5517, 0.58], ["O", 0.1566, 0.3318, 0.2274], ["O", 0.0413, 0.5295, 0.4201], ["O", 0.1638, 0.8493, 0.8191], ["Ti", 0.5981, 0.338, 0.04], ["O", 0.9363, 0.9828, 0.6243], ["O", 0.3525, 0.4158, 0.171], ["O", 0.7945, 0.4035, 0.7902], ["O", 0.0744, 0.1121, 0.4084], ["O", 0.339, 0.7033, 0.7855], ["O", 0.108, 0.068, 0.8028]]}, "run_times": ["r²SCAN and HSE06 on the channel's crystal in our DFT code (8 atoms): 9 s on 16 vCPUs (AMD EPYC).", "melt and quench of the insulator on the channel with PET-MAD, 10 runs (234 atoms): 900 to 1,662 s each on 16 vCPUs (AMD EPYC, Intel Xeon).", "r²SCAN relaxation of the stack in our DFT code, 10 runs (234 atoms): 97 to 421 s each on 16 vCPUs (AMD EPYC, Intel Xeon).", "melt, quench and vibrations of the glass with PET-MAD, on its energy's gradient, 6 runs (108 atoms): 4,303 to 5,772 s each on 4 vCPUs (AMD EPYC).", "r²SCAN relaxation of the glass in our DFT code, 6 runs (108 atoms): 199 to 371 s each on 16 vCPUs (AMD EPYC, Intel Xeon).", "levels of the glass in our DFT code, once with HSE06 and twice with dielectric-dependent PBE0, 6 runs (108 atoms): 349 to 1,099 s each on 16 vCPUs (AMD EPYC, Intel Xeon)."]}